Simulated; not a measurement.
{"material": "Si₀.₄₃₇₅Ge₀.₅₆₂₅/Ge₀.₉₆₈₇₅Sn₀.₀₃₁₂₅ on Si₀.₂₅Ge₀.₇₅(001)", "family": "junctions of silicon, germanium and tin", "design": {"substrate": "Si0.25Ge0.75", "face": "001", "first": "Si0.4375Ge0.5625", "second": "Ge0.96875Sn0.03125"}, "junction": "Si₀.₄₃₇₅Ge₀.₅₆₂₅/Ge₀.₉₆₈₇₅Sn₀.₀₃₁₂₅ on Si₀.₂₅Ge₀.₇₅(001)", "substrate": "Si0.25Ge0.75", "face": "001", "method": "VASP. Each layer is strained to the substrate's lattice and relaxed in r²SCAN+rVV10. Its band edges are HSE06's, plus the shift that spin–orbit coupling gives the valence edge in r²SCAN. A superlattice of the two, relaxed in r²SCAN, lines them up. An alloy's conduction edge is the centre of its lowest unfolded valley. Its valence edge comes from the centre of its cell's three top levels, split again by the standard three-band formula, with its parents' calculated splitting under this strain and the cell's own strength of spin–orbit coupling.", "check_against_measurements": {"summary": "Against 19 measured junctions on (001), the barrier for holes missed by 0.10 eV on average, which passed narrowly. Most were measured by only one laboratory each, 17 have pure silicon as one side, and only three differ in tin, by up to 10%. The four barriers for electrons all join silicon to alloys with at most 35% germanium, so those in germanium-rich or tin alloys are unchecked, as are junctions of germanium with its tin alloys, the (110) face and the gaps.", "properties": {"barrier for holes": {"bar": "met", "least_change_taken_as_resolved": "0.2 eV"}, "barrier for electrons": {"bar": "missed, with only four measured junctions against the six needed, though those were 0.05 eV off on average", "least_change_taken_as_resolved": "0.2 eV"}}}, "limits": "The atoms are at rest and the interfaces abrupt. Each layer is taken as coherent and uniform, whether or not it could be grown so. This method's gaps are mostly too small, by up to about 0.3 eV in cubic III–V compounds, 0.5 in cubic II–VI ones and 0.9 in ZnO, so it can close a narrow gap that is really open. Against the centre of the top levels in cells of 256 atoms, in r²SCAN without spin–orbit coupling, an alloy's valence edge was mostly within 0.04 eV, but up to 0.12 too low in alloys of very unlike anions, whose highest, partly localised level lay up to 0.18 above it. The small cell also mixes the valleys, so the conduction edge can lie 0.3 eV above the cell's lowest level, and is then uncertain by about 0.1.", "definition": "A barrier is the step in energy that a carrier meets in passing from the first layer into the second, as the mean of the superlattice's two interfaces. For electrons it is the second layer's conduction edge less the first's, and for holes the first layer's valence edge less the second's.", "barriers_eV": {"HSE06": {"electrons": 0.184, "holes": -0.384}, "HSE06 with spin–orbit coupling": {"electrons": 0.184, "holes": -0.447}}, "alignment_as_calculated": "of type II, with electrons in the first layer and holes in the second, whose edges lie 0.41 eV apart, though its smaller barrier is near enough to zero for the method's error to change the type", "first_layer": {"material": "Si0.4375Ge0.5625", "cell": "one special quasirandom structure of 32 atoms", "unstrained_a_by_Vegards_law_A": 5.555, "mean_strain_in_plane_percent": 0.74, "strain_along_growth_axis_percent": -0.79, "mean_tensile_stress_in_plane_GPa": 1.4, "mean_bond_lengths_A": {"Ge–Ge": 2.447, "Si–Ge": 2.406, "Si–Si": 2.367}, "band_gap_eV": {"HSE06": 0.894, "HSE06 with spin–orbit coupling": 0.855}, "HSE06_valleys_above_conduction_edge_eV": {"Δ": [0.17, 0.16, 0.0], "X": [0.29, 0.29, 0.13], "L": [0.39, 0.41, 0.41, 0.39], "Γ": [1.25]}, "splitting_of_top_two_valence_bands_from_its_parents_under_this_strain_eV": 0.073, "small_cells_own_highest_level_above_the_valence_edge_eV": -0.004, "structure_before_relaxing": {"cell_A": [[7.914, 0.0, 0.0], [0.0, 7.914, 0.0], [0.0, 0.0, 11.033]], "symbols": ["Si", "Ge", "Ge", "Si", "Si", "Si", "Ge", "Si", "Ge", "Ge", "Si", "Si", "Ge", "Ge", "Si", "Ge", "Ge", "Si", "Ge", "Si", "Ge", "Si", "Ge", "Ge", "Ge", "Ge", "Si", "Ge", "Ge", "Si", "Si", "Ge"], "positions_A": [[0.0, 0.0, 0.69], [1.978, 0.0, 2.069], [1.978, 1.978, 3.448], [0.0, 1.978, 4.827], [0.0, 0.0, 6.206], [1.978, 0.0, 7.586], [1.978, 1.978, 8.965], [0.0, 1.978, 10.344], [0.0, 3.957, 0.69], [1.978, 3.957, 2.069], [1.978, 5.935, 3.448], [0.0, 5.935, 4.827], [0.0, 3.957, 6.206], [1.978, 3.957, 7.586], [1.978, 5.935, 8.965], [0.0, 5.935, 10.344], [3.957, 0.0, 0.69], [5.935, 0.0, 2.069], [5.935, 1.978, 3.448], [3.957, 1.978, 4.827], [3.957, 0.0, 6.206], [5.935, 0.0, 7.586], [5.935, 1.978, 8.965], [3.957, 1.978, 10.344], [3.957, 3.957, 0.69], [5.935, 3.957, 2.069], [5.935, 5.935, 3.448], [3.957, 5.935, 4.827], [3.957, 3.957, 6.206], [5.935, 3.957, 7.586], [5.935, 5.935, 8.965], [3.957, 5.935, 10.344]]}, "structure_after_relaxing": {"cell_A": [[7.914, 0.0, 0.0], [0.0, 7.914, 0.0], [0.0, 0.0, 11.022]], "symbols": ["Si", "Ge", "Ge", "Si", "Si", "Si", "Ge", "Si", "Ge", "Ge", "Si", "Si", "Ge", "Ge", "Si", "Ge", "Ge", "Si", "Ge", "Si", "Ge", "Si", "Ge", "Ge", "Ge", "Ge", "Si", "Ge", "Ge", "Si", "Si", "Ge"], "positions_A": [[-0.029, 0.013, 0.689], [1.944, -0.023, 2.072], [1.971, 1.969, 3.502], [-0.008, 1.947, 4.866], [-0.001, -0.014, 6.2], [1.946, -0.022, 7.561], [1.94, 1.939, 8.959], [-0.009, 1.945, 10.356], [-0.0, 3.941, 0.661], [1.965, 3.98, 2.101], [1.942, 5.945, 3.469], [-0.007, 5.969, 4.811], [-0.031, 3.972, 6.171], [1.965, 3.979, 7.589], [1.968, 5.973, 8.928], [-0.009, 5.97, 10.3], [3.988, -0.017, 0.717], [5.97, -0.022, 2.071], [5.944, 1.94, 3.472], [3.966, 1.965, 4.841], [3.957, 0.015, 6.229], [5.967, -0.023, 7.56], [5.975, 1.97, 8.929], [3.966, 1.966, 10.329], [3.957, 3.975, 0.688], [5.949, 3.98, 2.099], [5.974, 5.973, 3.442], [3.965, 5.949, 4.783], [3.987, 3.942, 6.2], [5.949, 3.978, 7.586], [5.945, 5.943, 8.9], [3.964, 5.95, 10.268]]}}, "second_layer": {"material": "Ge0.96875Sn0.03125", "cell": "one special quasirandom structure of 32 atoms", "unstrained_a_by_Vegards_law_A": 5.678, "mean_strain_in_plane_percent": -1.44, "strain_along_growth_axis_percent": 1.17, "mean_tensile_stress_in_plane_GPa": -2.2, "mean_bond_lengths_A": {"Ge–Ge": 2.438, "Ge–Sn": 2.559}, "band_gap_eV": {"HSE06": 0.693, "HSE06 with spin–orbit coupling": 0.591}, "HSE06_valleys_above_conduction_edge_eV": {"L": [0.0, 0.0, 0.0, 0.0], "Γ": [0.12], "Δ": [0.15, 0.15, 0.39], "X": [0.31, 0.31, 0.53]}, "splitting_of_top_two_valence_bands_from_its_parents_under_this_strain_eV": 0.108, "small_cells_own_highest_level_above_the_valence_edge_eV": 0.006, "structure_before_relaxing": {"cell_A": [[7.914, 0.0, 0.0], [0.0, 7.914, 0.0], [0.0, 0.0, 11.512]], "symbols": ["Ge", "Ge", "Ge", "Ge", "Ge", "Ge", "Ge", "Ge", "Ge", "Ge", "Ge", "Ge", "Ge", "Ge", "Ge", "Ge", "Ge", "Ge", "Ge", "Ge", "Ge", "Ge", "Ge", "Ge", "Ge", "Ge", "Ge", "Ge", "Ge", "Sn", "Ge", "Ge"], "positions_A": [[0.0, 0.0, 0.72], [1.978, 0.0, 2.159], [1.978, 1.978, 3.598], [0.0, 1.978, 5.037], [0.0, 0.0, 6.476], [1.978, 0.0, 7.915], [1.978, 1.978, 9.354], [0.0, 1.978, 10.793], [0.0, 3.957, 0.72], [1.978, 3.957, 2.159], [1.978, 5.935, 3.598], [0.0, 5.935, 5.037], [0.0, 3.957, 6.476], [1.978, 3.957, 7.915], [1.978, 5.935, 9.354], [0.0, 5.935, 10.793], [3.957, 0.0, 0.72], [5.935, 0.0, 2.159], [5.935, 1.978, 3.598], [3.957, 1.978, 5.037], [3.957, 0.0, 6.476], [5.935, 0.0, 7.915], [5.935, 1.978, 9.354], [3.957, 1.978, 10.793], [3.957, 3.957, 0.72], [5.935, 3.957, 2.159], [5.935, 5.935, 3.598], [3.957, 5.935, 5.037], [3.957, 3.957, 6.476], [5.935, 3.957, 7.915], [5.935, 5.935, 9.354], [3.957, 5.935, 10.793]]}, "structure_after_relaxing": {"cell_A": [[7.914, 0.0, 0.0], [0.0, 7.914, 0.0], [0.0, 0.0, 11.489]], "symbols": ["Ge", "Ge", "Ge", "Ge", "Ge", "Ge", "Ge", "Ge", "Ge", "Ge", "Ge", "Ge", "Ge", "Ge", "Ge", "Ge", "Ge", "Ge", "Ge", "Ge", "Ge", "Ge", "Ge", "Ge", "Ge", "Ge", "Ge", "Ge", "Ge", "Sn", "Ge", "Ge"], "positions_A": [[0.017, -0.0, 0.74], [1.978, -0.0, 2.154], [1.978, 1.961, 3.568], [0.015, 1.961, 5.003], [-0.0, 0.0, 6.467], [1.978, 0.0, 7.898], [1.978, 1.979, 9.33], [0.018, 1.963, 10.794], [0.001, 3.957, 0.72], [1.978, 3.957, 2.155], [1.978, 5.953, 3.568], [0.015, 5.953, 5.003], [0.083, 3.957, 6.382], [1.978, 3.957, 7.888], [1.978, 5.935, 9.33], [0.018, 5.951, 10.794], [3.94, -0.0, 0.74], [5.935, 0.0, 2.153], [5.935, 1.978, 3.588], [3.942, 1.961, 5.003], [3.957, 0.0, 6.467], [5.935, -0.0, 7.909], [5.935, 1.895, 9.415], [3.939, 1.963, 10.794], [3.956, 3.957, 0.72], [5.935, 3.957, 2.154], [5.935, 5.936, 3.588], [3.942, 5.953, 5.003], [3.874, 3.957, 6.382], [5.935, 3.957, 7.898], [5.935, 6.019, 9.415], [3.939, 5.951, 10.794]]}}, "superlattice_before_relaxing": {"cell_A": [[7.914, 0.0, 0.0], [0.0, 7.914, 0.0], [0.0, 0.0, 33.766]], "symbols": ["Si", "Ge", "Ge", "Si", "Si", "Si", "Ge", "Si", "Ge", "Ge", "Si", "Si", "Ge", "Ge", "Si", "Ge", "Ge", "Si", "Ge", "Si", "Ge", "Si", "Ge", "Ge", "Ge", "Ge", "Si", "Ge", "Ge", "Si", "Si", "Ge", "Si", "Ge", "Ge", "Si", "Ge", "Ge", "Si", "Si", "Ge", "Si", "Ge", "Si", "Ge", "Ge", "Si", "Ge", "Ge", "Ge", "Ge", "Ge", "Ge", "Ge", "Ge", "Ge", "Ge", "Ge", "Ge", "Ge", "Ge", "Ge", "Ge", "Ge", "Ge", "Ge", "Ge", "Ge", "Ge", "Ge", "Ge", "Ge", "Ge", "Ge", "Ge", "Ge", "Ge", "Sn", "Ge", "Ge", "Ge", "Ge", "Ge", "Ge", "Ge", "Ge", "Ge", "Ge", "Ge", "Ge", "Ge", "Ge", "Ge", "Ge", "Ge", "Ge"], "positions_A": [[7.885, 0.013, 0.689], [1.944, 7.891, 2.072], [1.971, 1.969, 3.502], [7.906, 1.947, 4.866], [7.913, 7.9, 6.2], [1.946, 7.892, 7.561], [1.94, 1.939, 8.959], [7.905, 1.945, 10.356], [7.914, 3.941, 0.661], [1.965, 3.98, 2.101], [1.942, 5.945, 3.469], [7.907, 5.969, 4.811], [7.883, 3.972, 6.171], [1.965, 3.979, 7.589], [1.968, 5.973, 8.928], [7.905, 5.97, 10.3], [3.988, 7.897, 0.717], [5.97, 7.892, 2.071], [5.944, 1.94, 3.472], [3.966, 1.965, 4.841], [3.957, 0.015, 6.229], [5.967, 7.891, 7.56], [5.975, 1.97, 8.929], [3.966, 1.966, 10.329], [3.957, 3.975, 0.688], [5.949, 3.98, 2.099], [5.974, 5.973, 3.442], [3.965, 5.949, 4.783], [3.987, 3.942, 6.2], [5.949, 3.978, 7.586], [5.945, 5.943, 8.9], [3.964, 5.95, 10.268], [7.885, 0.013, 11.711], [1.944, 7.891, 13.094], [1.971, 1.969, 14.524], [7.906, 1.947, 15.888], [7.914, 3.941, 11.683], [1.965, 3.98, 13.123], [1.942, 5.945, 14.491], [7.907, 5.969, 15.833], [3.988, 7.897, 11.739], [5.97, 7.892, 13.093], [5.944, 1.94, 14.494], [3.966, 1.965, 15.863], [3.957, 3.975, 11.71], [5.949, 3.98, 13.121], [5.974, 5.973, 14.464], [3.965, 5.949, 15.805], [0.017, 0.0, 17.273], [1.978, 7.914, 18.687], [1.978, 1.961, 20.101], [0.015, 1.961, 21.536], [7.914, 0.0, 23.0], [1.978, 0.0, 24.431], [1.978, 1.979, 25.863], [0.018, 1.963, 27.327], [0.001, 3.957, 17.253], [1.978, 3.957, 18.688], [1.978, 5.953, 20.101], [0.015, 5.953, 21.536], [0.083, 3.957, 22.915], [1.978, 3.957, 24.421], [1.978, 5.935, 25.863], [0.018, 5.951, 27.327], [3.94, 0.0, 17.273], [5.935, 0.0, 18.686], [5.935, 1.978, 20.121], [3.942, 1.961, 21.536], [3.957, 0.0, 23.0], [5.935, 7.914, 24.442], [5.935, 1.895, 25.948], [3.939, 1.963, 27.327], [3.956, 3.957, 17.253], [5.935, 3.957, 18.687], [5.935, 5.936, 20.121], [3.942, 5.953, 21.536], [3.874, 3.957, 22.915], [5.935, 3.957, 24.431], [5.935, 6.019, 25.948], [3.939, 5.951, 27.327], [0.017, 0.0, 28.762], [1.978, 7.914, 30.176], [1.978, 1.961, 31.589], [0.015, 1.961, 33.024], [0.001, 3.957, 28.741], [1.978, 3.957, 30.177], [1.978, 5.953, 31.589], [0.015, 5.953, 33.024], [3.94, 0.0, 28.762], [5.935, 0.0, 30.174], [5.935, 1.978, 31.61], [3.942, 1.961, 33.024], [3.956, 3.957, 28.741], [5.935, 3.957, 30.176], [5.935, 5.936, 31.61], [3.942, 5.953, 33.024]]}, "superlattice_after_relaxing": {"cell_A": [[7.914, 0.0, 0.0], [0.0, 7.914, 0.0], [0.0, 0.0, 33.766]], "symbols": ["Si", "Ge", "Ge", "Si", "Si", "Si", "Ge", "Si", "Ge", "Ge", "Si", "Si", "Ge", "Ge", "Si", "Ge", "Ge", "Si", "Ge", "Si", "Ge", "Si", "Ge", "Ge", "Ge", "Ge", "Si", "Ge", "Ge", "Si", "Si", "Ge", "Si", "Ge", "Ge", "Si", "Ge", "Ge", "Si", "Si", "Ge", "Si", "Ge", "Si", "Ge", "Ge", "Si", "Ge", "Ge", "Ge", "Ge", "Ge", "Ge", "Ge", "Ge", "Ge", "Ge", "Ge", "Ge", "Ge", "Ge", "Ge", "Ge", "Ge", "Ge", "Ge", "Ge", "Ge", "Ge", "Ge", "Ge", "Ge", "Ge", "Ge", "Ge", "Ge", "Ge", "Sn", "Ge", "Ge", "Ge", "Ge", "Ge", "Ge", "Ge", "Ge", "Ge", "Ge", "Ge", "Ge", "Ge", "Ge", "Ge", "Ge", "Ge", "Ge"], "positions_A": [[7.889, -0.003, 0.681], [1.945, 7.893, 2.067], [1.97, 1.968, 3.504], [7.906, 1.945, 4.867], [7.912, 7.899, 6.2], [1.945, 7.891, 7.56], [1.94, 1.938, 8.96], [7.904, 1.943, 10.36], [7.913, 3.954, 0.667], [1.967, 3.978, 2.103], [1.944, 5.946, 3.467], [7.907, 5.972, 4.807], [7.882, 3.973, 6.169], [1.965, 3.98, 7.588], [1.968, 5.974, 8.929], [7.905, 5.971, 10.301], [3.984, 7.905, 0.697], [5.968, 7.895, 2.056], [5.945, 1.937, 3.471], [3.966, 1.965, 4.841], [3.958, 0.016, 6.229], [5.968, 7.891, 7.56], [5.975, 1.969, 8.93], [3.966, 1.965, 10.333], [3.957, 3.966, 0.689], [5.947, 3.978, 2.099], [5.972, 5.977, 3.436], [3.966, 5.951, 4.783], [3.989, 3.942, 6.199], [5.949, 3.979, 7.586], [5.945, 5.944, 8.9], [3.965, 5.953, 10.27], [7.883, 0.012, 11.72], [1.943, 7.89, 13.106], [1.974, 1.974, 14.531], [7.907, 1.977, 15.888], [7.914, 3.942, 11.686], [1.967, 3.982, 13.126], [1.942, 5.941, 14.504], [7.909, 5.94, 15.847], [3.989, 7.896, 11.749], [5.971, 7.891, 13.112], [5.941, 1.95, 14.506], [3.965, 1.973, 15.877], [3.956, 3.977, 11.711], [5.947, 3.983, 13.123], [5.975, 5.964, 14.482], [3.965, 5.945, 15.821], [-0.006, -0.005, 17.235], [1.976, 7.912, 18.647], [1.976, 1.958, 20.079], [0.018, 1.959, 21.527], [7.915, -0.001, 22.995], [1.979, -0.0, 24.428], [1.979, 1.978, 25.86], [0.021, 1.961, 27.328], [-0.007, 3.964, 17.238], [1.977, 3.959, 18.669], [1.979, 5.956, 20.082], [0.018, 5.954, 21.527], [0.087, 3.957, 22.907], [1.979, 3.956, 24.416], [1.979, 5.935, 25.86], [0.021, 5.952, 27.329], [3.964, 0.017, 17.25], [5.938, -0.002, 18.685], [5.938, 1.978, 20.114], [3.939, 1.958, 21.523], [3.956, 0.0, 22.994], [5.935, 7.914, 24.44], [5.935, 1.893, 25.95], [3.935, 1.962, 27.329], [3.965, 3.944, 17.245], [5.938, 3.96, 18.685], [5.935, 5.936, 20.118], [3.939, 5.955, 21.526], [3.87, 3.956, 22.905], [5.935, 3.956, 24.427], [5.935, 6.02, 25.951], [3.935, 5.951, 27.331], [0.022, 0.0, 28.77], [1.979, 7.914, 30.206], [1.978, 1.975, 31.624], [-0.006, 1.948, 33.045], [0.002, 3.955, 28.742], [1.975, 3.955, 30.186], [1.973, 5.937, 31.618], [-0.006, 5.961, 33.042], [3.934, 0.001, 28.77], [5.934, 0.0, 30.171], [5.935, 1.975, 31.604], [3.962, 1.977, 33.041], [3.954, 3.955, 28.746], [5.938, 3.955, 30.173], [5.939, 5.937, 31.598], [3.961, 5.937, 33.024]]}, "run_times": ["r²SCAN+rVV10 relaxation of a strained layer in VASP, 2 runs (32 atoms): 1,179 to 2,323 s each on 16 vCPUs (AMD EPYC).", "r²SCAN and HSE06 levels of a strained layer in VASP, 2 runs (32 atoms): 2,235 to 3,648 s each on 16 vCPUs (AMD EPYC).", "r²SCAN levels of a strained layer, without and with spin–orbit coupling, in VASP, 2 runs (32 atoms): 558 to 929 s each on 16 vCPUs (Intel Xeon).", "r²SCAN relaxation of the superlattice in VASP (96 atoms): 738 s on 60 vCPUs (Intel Xeon)."]}